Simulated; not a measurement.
{"formula": "K2RuBr4Cl2", "space_group": "C2/m", "property": "magnetic ground state among collinear orders", "method": {"name": "r²SCAN+rVV10", "program": "dft", "known_error": "On insulators without a U in our tests, it told rightly whether a magnet has a net moment or is an antiferromagnet in 124 of 135, missed measured ordered moments by 0.4 μB on average, and gave an order to 9 of 22 that really have none. Its competing phases and elements may have used any of our builds. Put on one zero, their energies agreed within 0.13 meV per atom in nine of ten, but about one magnetic run in fifty ended in another state."}, "notes": ["The moments are spins alone, and a site's is that within a sphere whose radius is about 0.4 of its atom's shortest bond. That holds only a third to three quarters of a 4d or 5d ion's spin.", "Without a U, the gap in r²SCAN+rVV10 of a compound with moments on an open d shell can be several times too narrow."], "caution": "Some of these results are doubtful; see the notes after them.", "structure": {"cell": {"a": 11.782, "b": 7.32, "c": 7.449, "beta": 128.46}, "sites": [["K", "4i", 0.249, 0, 0.7232], ["Ru", "2a", 0, 0, 0], ["Br", "8j", 0.0272, 0.241, 0.79], ["Cl", "4i", 0.2466, 0, 0.2874]], "relaxed_in": "r²SCAN+rVV10", "starting_structure": "a calculated one from the Alexandria database"}, "values": {"magnetic_order": "antiferromagnetic", "kind_of_order_is_decided_in_this_method": true, "net_moment_μB_per_formula_unit": 0.0, "site_moments_μB": {"Ru": [1.33, -1.33], "Cl": [0.09, -0.09]}, "list_of_orders": [{"order": "the ground state's order (spins opposed in all of the Ru–Ru pairs at 6.94 Å, all at 7.00 Å and none at 7.45 Å)", "energy_meV_per_magnetic_atom": -17.3}, {"order": "spins opposed in none of the Ru–Ru pairs at 6.94 Å, all at 7.00 Å and all at 7.45 Å", "energy_meV_per_magnetic_atom": -9.5}, {"order": "spins opposed in half of the Ru–Ru pairs at 6.94 Å, half at 7.00 Å and none at 7.45 Å", "energy_meV_per_magnetic_atom": -8.8}, {"order": "spins opposed in half of the Ru–Ru pairs at 6.94 Å, half at 7.00 Å and all at 7.45 Å", "energy_meV_per_magnetic_atom": -8.5}, {"order": "parallel spins", "energy_meV_per_magnetic_atom": 0}]}, "ground_state": {"method": "r²SCAN+rVV10", "program": "dft", "energy_above_hull_meV_per_atom": 0}, "notes_on_the_results": {"notes": ["By their coarse meshes of k-points, the list's energies can be several meV off.", "Spins are opposed in all of the Ru–Ru pairs at 6.94 Å and in all at 7.00 Å. The spins form alternating (100) layers, 4.6 Å apart. With its spins parallel, the net moment is 2.00 μB per formula unit, which counts the spin outside the spheres too.", "This is the lowest state found from 11 collinear starts. The list's distances and energies, per Ru, are from rougher runs with fewer k-points, on the structure relaxed from parallel spins. With the full k-points, and relaxed only where that promised a gain, this state lies 17.3 meV per Ru below parallel spins. Relaxing this order promised next to no gain, so its structure is the one to which the parallel start relaxed. The list leaves out further states, from −7.0 up.", "The ground state leaves out spin–orbit coupling, which is strong on Ru, and can change or remove the moments, and with them the order and any gap."]}}